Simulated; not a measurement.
{"formula": "Ba4SnF10", "space_group": "I4/m", "property": "infrared spectrum", "method": {"name": "r²SCAN, from the harmonic vibrations at Γ and the Born charges", "program": "dft", "known_error": "In our tests of r²SCAN on 200 measured infrared and Raman lines of 41 crystals, half of the frequencies were within 1.6% and nine in ten within 7%, soft ones worst, but no intensity was compared with a measurement."}, "notes": ["By symmetry, the optical modes are 5Ag + 6Bg + 5Eg, seen in Raman spectra alone; 5Au + 6Eu, seen in infrared spectra alone; and 4Bu, seen in neither.", "Only a few kinds of bond are examined in naming a mode's motion, so it may also stretch others.", "The lines are at their harmonic, transverse frequencies, and a negative one is imaginary. Stability away from Γ wasn't calculated. Intensities are areas, averaged over directions and for a mole of the formula as it's written. A relative one has the largest as 100, and is null where symmetry forbids the line. Brackets give the direction of the field that is absorbed. Only the main shares of the kinetic energy are given.", "The values leave out spin–orbit coupling.", "The remaining notes are on the crystal's structure and ground state.", "The gap of a halide in r²SCAN is typically 25 to 35% too narrow, by our tests."], "caution": "Some of these results are doubtful; see the notes after them.", "values": {"infrared_active_lines": 11, "strongest_line_cm-1": null, "as_calculated_for_the_unstable_structure": {"strongest_line_cm-1": 203, "its_intensity_km_per_mol": 980, "total_intensity_km_per_mol": 3888, "highest_polar_longitudinal_frequency_cm-1": 341, "lines": [{"frequency_cm-1": -89, "symmetry": "Au (∥ c)", "relative_intensity": 51, "raman_active": false, "kinetic_energy": "F 68%, Sn 32%"}, {"frequency_cm-1": -64, "symmetry": "Eu (⊥ c)", "relative_intensity": 97, "raman_active": false, "kinetic_energy": "F 51%, Sn 43%"}, {"frequency_cm-1": 88, "symmetry": "Bg", "relative_intensity": null, "raman_active": true, "kinetic_energy": "Ba 94%"}, {"frequency_cm-1": 88, "symmetry": "Ag", "relative_intensity": null, "raman_active": true, "kinetic_energy": "Ba 95%"}, {"frequency_cm-1": 97, "symmetry": "Bu", "relative_intensity": null, "raman_active": false, "kinetic_energy": "F 67%, Ba 33%"}, {"frequency_cm-1": 106, "symmetry": "Eu (⊥ c)", "relative_intensity": 26, "raman_active": false, "kinetic_energy": "Ba 66%, F 28%"}, {"frequency_cm-1": 108, "symmetry": "Eg", "relative_intensity": null, "raman_active": true, "kinetic_energy": "Ba 79%, F 21%"}, {"frequency_cm-1": 118, "symmetry": "Bu", "relative_intensity": null, "raman_active": false, "kinetic_energy": "Ba 60%, F 40%"}, {"frequency_cm-1": 125, "symmetry": "Au (∥ c)", "relative_intensity": 9, "raman_active": false, "kinetic_energy": "Sn 48%, F 32%, Ba 20%"}, {"frequency_cm-1": 137, "symmetry": "Bg", "relative_intensity": null, "raman_active": true, "kinetic_energy": "Ba 98%"}, {"frequency_cm-1": 139, "symmetry": "Ag", "relative_intensity": null, "raman_active": true, "kinetic_energy": "Ba 97%"}, {"frequency_cm-1": 141, "symmetry": "Eg", "relative_intensity": null, "raman_active": true, "kinetic_energy": "F 83%, Ba 17%"}, {"frequency_cm-1": 145, "symmetry": "Eu (⊥ c)", "relative_intensity": 29, "raman_active": false, "kinetic_energy": "Ba 51%, Sn 32%, F 18%"}, {"frequency_cm-1": 168, "symmetry": "Bg", "relative_intensity": null, "raman_active": true, "kinetic_energy": "F 96%"}, {"frequency_cm-1": 171, "symmetry": "Au (∥ c)", "relative_intensity": 0, "raman_active": false, "kinetic_energy": "F 97%", "motion": "stretches Ba–F"}, {"frequency_cm-1": 175, "symmetry": "Eg", "relative_intensity": null, "raman_active": true, "kinetic_energy": "F 99%", "motion": "stretches Ba–F"}, {"frequency_cm-1": 180, "symmetry": "Bu", "relative_intensity": null, "raman_active": false, "kinetic_energy": "F 96%", "motion": "stretches Ba–F"}, {"frequency_cm-1": 185, "symmetry": "Au (∥ c)", "relative_intensity": 33, "raman_active": false, "kinetic_energy": "F 91%", "motion": "stretches Ba–F"}, {"frequency_cm-1": 201, "symmetry": "Ag", "relative_intensity": null, "raman_active": true, "kinetic_energy": "F 95%", "motion": "stretches Ba–F"}, {"frequency_cm-1": 203, "symmetry": "Eu (⊥ c)", "relative_intensity": 100, "raman_active": false, "kinetic_energy": "F 87%", "motion": "stretches Ba–F"}, {"frequency_cm-1": 208, "symmetry": "Au (∥ c)", "relative_intensity": 39, "raman_active": false, "kinetic_energy": "F 91%", "motion": "stretches Ba–F"}, {"frequency_cm-1": 211, "symmetry": "Eg", "relative_intensity": null, "raman_active": true, "kinetic_energy": "F 97%", "motion": "stretches Ba–F"}, {"frequency_cm-1": 231, "symmetry": "Bu", "relative_intensity": null, "raman_active": false, "kinetic_energy": "F 97%", "motion": "stretches Ba–F"}, {"frequency_cm-1": 233, "symmetry": "Eu (⊥ c)", "relative_intensity": 12, "raman_active": false, "kinetic_energy": "F 96%", "motion": "stretches Ba–F"}, {"frequency_cm-1": 243, "symmetry": "Bg", "relative_intensity": null, "raman_active": true, "kinetic_energy": "F 99%", "motion": "stretches Ba–F"}, {"frequency_cm-1": 244, "symmetry": "Eg", "relative_intensity": null, "raman_active": true, "kinetic_energy": "F 100%", "motion": "stretches Ba–F"}, {"frequency_cm-1": 252, "symmetry": "Bg", "relative_intensity": null, "raman_active": true, "kinetic_energy": "F 98%", "motion": "stretches Ba–F"}, {"frequency_cm-1": 253, "symmetry": "Ag", "relative_intensity": null, "raman_active": true, "kinetic_energy": "F 98%", "motion": "stretches Ba–F"}, {"frequency_cm-1": 306, "symmetry": "Ag", "relative_intensity": null, "raman_active": true, "kinetic_energy": "F 98%"}, {"frequency_cm-1": 306, "symmetry": "Bg", "relative_intensity": null, "raman_active": true, "kinetic_energy": "F 99%", "motion": "stretches Ba–F"}, {"frequency_cm-1": 309, "symmetry": "Eu (⊥ c)", "relative_intensity": 0, "raman_active": false, "kinetic_energy": "F 98%", "motion": "stretches Ba–F"}]}}, "structure": {"cell": {"a": 9.671, "c": 6.123}, "sites": [["Ba", "8h", 0.2023, 0.3993, 0], ["Sn", "2a", 0, 0, 0], ["F", "4d", 0, 0.5, 0.25], ["F", "16i", 0.097, 0.1936, 0.2411]], "relaxed_in": "r²SCAN", "starting_structure": "a calculated one from the Alexandria database"}, "ground_state": {"method": "r²SCAN", "program": "dft", "energy_above_hull_meV_per_atom": 53, "magnetic_order": "none"}, "notes_on_the_results": {"notes": ["The second strongest line, at 64i cm⁻¹, is 97% as strong as the strongest, so a small error could make them change places. No line or strength counts as a value, since the structure is unstable.", "The Born charges, as means over directions and each element's atoms, are 2.65 for Ba, 3.19 for Sn and −1.38 for F. A line's dipole needn't follow from the mean Born charges, since their principal values run from −1.81 to −1.17 for F.", "An imaginary frequency means that in r²SCAN the crystal would distort along that vibration. Moving the atoms along the vibration at 89i cm⁻¹ would lower the space group to I4."]}, "run_times": {"this_property": ["r²SCAN DFPT Γ-point phonons, permittivity and Born charges with their ground state (15 atoms, 32 k-points, further k-points of its own for the field's response): 21 s on 16 vCPUs (AMD EPYC)."]}}